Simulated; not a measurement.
{"formula": "Sr2RhHfO6", "space_group": "C2/m", "property": "magnetic ground state among collinear orders", "method": {"name": "r²SCAN", "program": "dft", "known_error": "On oxides and halides that come out as metals without a U in our tests, it told rightly whether a magnet has a net moment or is an antiferromagnet in 25 of 44, and gave moments to 32 of 38 that have no magnetic order. Its competing phases and elements may have used one too. Put on one zero, their energies agreed within 0.13 meV per atom in nine of ten, but about one magnetic run in fifty ended in another state."}, "notes": ["The moments are spins alone, and a site's is that within a sphere whose radius is about 0.4 of its atom's shortest bond. That holds only a third to three quarters of a 4d or 5d ion's spin.", "A label such as O1 counts that element's sites, in the structure's order.", "The values with spin–orbit coupling rest on a further run, with no atom moved and the spins started along c. All the others leave it out.", "Without a U, r²SCAN can turn an insulating oxide or halide with moments into a metal.", "The magnetic orders were compared without spin–orbit coupling, which is strong on Rh, and can change which is lowest.", "r²SCAN can give a metal moments that are too large, or that the real one lacks, and can choose the wrong order."], "caution": "Some of these results are doubtful; see the notes after them.", "structure": {"cell": {"a": 9.782, "b": 5.649, "c": 5.696, "beta": 125.46}, "sites": [["Sr", "4i", 0.2511, 0, 0.7546], ["Rh", "2a", 0, 0, 0], ["Hf", "2d", 0, 0.5, 0.5], ["O", "4i", 0.2453, 0, 0.2998], ["O", "8j", 0.0287, 0.2461, 0.7829]], "relaxed_in": "r²SCAN", "starting_structure": "a calculated one, made by putting other elements into a structure from the Materials Project or the Crystallography Open Database and relaxing it with the learned potential PET-OMat"}, "values": {"magnetic_order": "ferromagnetic", "kind_of_order_is_decided_in_this_method": true, "net_moment_μB_per_formula_unit": 1.0, "magnetisation_T": 0.091, "site_moments_μB": {"Rh": 0.5, "O1": 0.07, "O2": 0.06}, "spin_polarisation_at_fermi_level_percent": -100, "whole_band_gap_of_the_insulating_spin_eV": 2.3, "with_spin_orbit": {"sizes_of_spin_moments_μB": {"Rh": 0.49}, "net_spin_moment_μB_per_formula_unit": 0.98}, "without_it_on_the_same_k_points": {"sizes_of_spin_moments_μB": {"Rh": 0.5}, "net_spin_moment_μB_per_formula_unit": 1.0}, "list_of_orders": [{"order": "parallel spins", "energy_meV_per_magnetic_atom": 0}, {"order": "spins opposed in 1/5 of the Rh–Rh pairs at 5.65 Å and half at 5.70 Å", "energy_meV_per_magnetic_atom": 17.0}, {"order": "spins opposed in 2/5 of the Rh–Rh pairs at 5.65 Å and all at 5.70 Å", "energy_meV_per_magnetic_atom": 37}, {"order": "spins opposed in 3/5 of the Rh–Rh pairs at 5.65 Å and none at 5.70 Å", "energy_meV_per_magnetic_atom": 40}]}, "ground_state": {"method": "r²SCAN", "program": "dft", "energy_above_hull_meV_per_atom": 0}, "notes_on_the_results": {"notes": ["By their coarse meshes of k-points, the list's energies can be several meV off.", "The polarisation is averaged over about 0.1 eV, and is negative since it favours the minority spin.", "This is the lowest state found from 11 collinear starts. The list's distances and energies, per Rh, are from rougher runs with fewer k-points, on the structure relaxed from parallel spins. With the two compared states relaxed and with the full k-points, the best other state of short period lies 34 meV per Rh higher. An order that turns over less often, as with two layers up and two down, lies closer to parallel spins, at +16.3 meV per Rh with the full k-points, but isn't counted as the best other state. The list leaves out further states, from +58 up.", "It is a half-metal, with its gap in the majority spin."]}}